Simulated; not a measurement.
{"formula": "InSbS", "space_group": "Cm", "property": "relaxed structure and formation energy", "method": {"name": "r²SCAN+rVV10", "program": "dft", "known_error": "On layered crystals in our tests, it missed measured formation enthalpies by 0.08 eV per atom and volumes by 1.9% on average. Its competing phases and elements may have used one too. Put on one zero, their energies agreed within 0.13 meV per atom in nine of ten, but about one magnetic run in fifty ended in another state."}, "notes": ["A learned potential took the relaxation's first steps, and DFT finished it. No distortion of lower symmetry was looked for, except any that an order of spins or orbitals brings, so the crystal may be unstable against one.", "The values with spin–orbit coupling rest on a further run, with no atom moved. All the others leave it out.", "The hull is built from a list of measured and predicted phases of these elements, in the same method. Most of those were relaxed by a learned potential and then loosely by DFT, which in a few left the potential's cell as it was.", "A label such as In1 counts that element's sites, in the structure's order.", "The formation energy is relative to fcc In, rhombohedral Sb and orthorhombic S₈.", "Without spin–orbit coupling, a narrow gap in r²SCAN+rVV10 of a compound of Sb, Te, Hg or Tl can be too wide as well as too narrow."], "structure": {"cell": {"a": 12.817, "b": 4.022, "c": 7.246, "beta": 116.95}, "sites": [["In", "2a", 0, 0, 0], ["In", "2a", 0.2284, 0, 0.6379], ["Sb", "2a", 0.2304, 0, 0.0294], ["Sb", "2a", 0.8893, 0, 0.2636], ["S", "2a", 0.4455, 0, 0.7499], ["S", "2a", 0.6428, 0, 0.4222]], "relaxed_in": "r²SCAN+rVV10", "before_relaxation": {"source": "a calculated one from the Alexandria database", "space_group": "Cm", "cell": {"a": 12.979, "b": 4.061, "c": 7.483, "beta": 117.1}, "sites": [["In", "2a", 0, 0, 0], ["In", "2a", 0.2282, 0, 0.6411], ["Sb", "2a", 0.231, 0, 0.0271], ["Sb", "2a", 0.8903, 0, 0.2599], ["S", "2a", 0.4454, 0, 0.7552], ["S", "2a", 0.6428, 0, 0.4291]]}}, "values": {"formation_energy_eV_per_atom": -0.42, "energy_above_hull_meV_per_atom": 70, "cohesive_energy_eV_per_atom": 3.26, "band_gap_eV": 0.97, "gap_is_direct": false, "least_direct_gap_eV": 1.11, "density_g_per_cm3": 5.36, "volume_Å3_per_atom": 27.75, "magnetic_order": "none", "formation_energy_with_spin_orbit_eV_per_atom": -0.419, "band_gap_with_spin_orbit_eV": 0.91, "least_direct_gap_with_spin_orbit_eV": 1.05, "dimensions_of_bonding": 2, "is_polar": true, "nearest_neighbours_Å": {"In–S": 2.48, "Sb–Sb": 2.82}, "neighbours": {"In1": "2 S at 2.58 Å (102° apart) and 2 Sb at 2.85 and 2.86 Å [InS₂Sb₂, with angles of 90, 102, 114 and 140°; 2 more S at 3.42 Å]", "In2": "3 S (2 at 2.48 and 1 at 2.52 Å) and 1 Sb at 2.83 Å [InS₃Sb tetrahedron, angles 100 to 116°]", "Sb1": "2 Sb at 2.82 Å and 2 In at 2.83 and 2.86 Å", "Sb2": "2 Sb at 2.82 Å and 1 In at 2.85 Å", "S1": "3 In (1 at 2.52 and 2 at 2.58 Å)", "S2": "2 In at 2.48 Å (109° apart)"}, "shortest_distances_of_other_pairs_Å": {"In–In": 3.84}, "lowest_mixture_of_other_formulas": [{"formula": "In2S3", "space_group": "I4_1/amd", "share_of_atoms": 0.556, "formation_energy_eV_per_atom": -0.772, "structure_is_from": "the Materials Project"}, {"formula": "InSb", "space_group": "F-43m", "share_of_atoms": 0.222, "formation_energy_eV_per_atom": -0.201, "structure_is_from": "the Materials Project"}, {"formula": "Sb", "share_of_atoms": 0.222}], "energy_above_that_mixture_meV_per_atom": 54}, "notes_on_the_results": {"notes": ["Through its 2 S, In1 shares corners with 4 In (In–S–In 98 to 102°). Through its 3 S, In2 shares corners with 4 In (In–S–In 98 to 109°). That count leaves out Sb.", "The strongest bonds, judged by their lengths, form layers, and the shortest contact between those is In–S at 3.42 Å.", "The crystal lies 70 meV per atom above another structure of this formula, one from our own calculations in space group Pnma. That structure has a formation energy of −0.489 eV per atom and 27.7 Å³ per atom, and is listed with 12 atoms in its primitive cell. On its own mesh of k-points, that structure's gap is 1.2 eV in r²SCAN+rVV10.", "No moments survive from a start with parallel spins.", "The band gap is indirect, from a point near k = (0.44, 0, −0.08) to a point near k = (0.6, 0, 0.06). At their nearest, the two edges' k-points lie 0.19 Å⁻¹ apart. The least direct gap lies at a point near k = (0.66, 0, −0.08). Here k is in the reciprocal axes of the conventional cell."]}, "run_times": {"relaxation_and_ground_state": ["The learned potential PET-MAD, first guess at the structure, which DFT may not use (6 atoms): 12 s on 4 vCPUs (AMD EPYC).", "r²SCAN+rVV10 single point, 2 runs (6 atoms): 6 s (45 k-points) and 11 s (60 k-points, spin-polarised) on 4 vCPUs (AMD EPYC).", "r²SCAN+rVV10 relaxation (6 atoms, 60 k-points, 10 steps): 16 s on 4 vCPUs (AMD EPYC).", "r²SCAN+rVV10 relaxation (6 atoms, 240 k-points, 7 steps): 18 s on 16 vCPUs (AMD EPYC).", "r²SCAN+rVV10 single point with band energies, 4 runs (6 atoms, 60 k-points): from 7 s (bands at 18 k-points) to 13 s (bands at 117 k-points) on 4 vCPUs (AMD EPYC), summing to 38 s.", "r²SCAN+rVV10+SOC single point with band energies (6 atoms, 45 k-points, bands at 14 k-points): 7 s on 16 vCPUs (AMD EPYC).", "Together these used 12 vCPU-minutes."]}}